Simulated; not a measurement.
{"formula": "Cr2Pu3N6", "space_group": "I4/mmm", "property": "band gap", "method": {"name": "HSE06, without phonons or spin–orbit coupling", "program": "dft", "known_error": "In our tests HSE06 left no gap in two magnets that are measured to have one of about 1 eV or more."}, "notes": ["The calculation keeps the crystal's symmetry, so it could miss a gap that needs orbitals or charges to order, or atoms to pair.", "The remaining notes are on the crystal's structure and ground state.", "A partly filled 5f shell has several states in r²SCAN, and a calculation can end in one that is up to 0.1 eV per atom above the lowest, with another gap and another ranking of the magnetic orders. In our tests, r²SCAN's volumes for metals with moments on plutonium ran from 6% too small to 10% too large.", "The ground state's moments on plutonium are the spins alone, without the orbital moments that spin–orbit coupling brings. The real moments on plutonium, and their order, may be quite different, and in many such metals they vanish.", "DFT can miss strong correlation in the 5f bands of plutonium, so the real states at the Fermi level may be quite different.", "r²SCAN can give a metal moments that are too large, or that the real one lacks, and can choose the wrong order."], "structure": {"cell": {"a": 3.804, "c": 18.563}, "sites": [["Cr", "4e", 0, 0, 0.3968], ["Pu", "2a", 0, 0, 0], ["Pu", "4e", 0, 0, 0.1783], ["N", "4e", 0, 0, 0.2979], ["N", "8g", 0, 0.5, 0.0841]], "relaxed_in": "r²SCAN", "starting_structure": "a calculated one from the Alexandria database"}, "values": {"band_gap_eV": 0.0}, "ground_state": {"method": "r²SCAN", "program": "dft", "energy_above_hull_meV_per_atom": 0, "band_gap_eV": 0.0, "band_gap_with_spin_orbit_eV": 0.0, "magnetic_order": "antiferromagnetic"}, "run_times": {"this_property": ["HSE06 single point with band energies, 4 runs (22 atoms, 50 k-points, bands at 12 k-points, spin-polarised): 27 to 97 min each on 16 vCPUs (Intel Xeon), summing to 4.6 h.", "PBEsol+U single point, 8 runs (22 atoms, 16 k-points, spin-polarised): 22 s to 3.9 min each on 4 vCPUs (Intel Xeon), summing to 9.4 min.", "PBEsol+U search for the lowest filling of the orbitals (22 atoms, 16 k-points, spin-polarised, light settings): 7.1 min on 4 vCPUs (Intel Xeon).", "Together these used 75 vCPU-hours."]}}